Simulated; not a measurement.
{"formula": "NaLi2SbCl8", "space_group": "P-1", "property": "Bader charges", "method": {"name": "r²SCAN+rVV10, with Bader's analysis of the density", "program": "our DFT code", "known_error": "In our tests on over 100 crystals, our DFT code's and VASP's mean charges of an element differed by 0.01 e in the median, and by about 0.3 e at most, in perchlorates, where our DFT code's match a calculation with all the electrons."}, "notes": ["Sites are numbered by element in the order of the structure's list, and are given only where an element's atoms differ by 0.05 e or more.", "A Bader charge is not an oxidation state: in a salt it's usually smaller, and in an alloy it also counts how the atoms share the space.", "Our own script averages the atoms' charges, and gives any maximum of the density on a bond between two like atoms of a non-metal or metalloid to those atoms.", "The values leave out spin–orbit coupling.", "The remaining notes are on the crystal's structure and ground state.", "The gap of a halide in r²SCAN+rVV10 is typically 25 to 35% too narrow, by our tests."], "caution": "The crystal's structure or ground state is in some doubt; see the notes after the results.", "values": {"mean_charges_e": {"Na": 0.89, "Li": 0.91, "Sb": 2.34, "Cl": -0.63}, "charges_of_unlike_sites_e": {"Cl1": -0.58, "Cl2": -0.56, "Cl3": -0.52, "Cl4": -0.85}, "mean_basin_volumes_Å3": {"Na": 9.5, "Li": 3.6, "Sb": 12.3, "Cl": 32.8}}, "structure": {"cell": {"a": 6.276, "b": 7.389, "c": 7.44, "alpha": 65.73, "beta": 90.03, "gamma": 73.6}, "sites": [["Na", "1a", 0, 0, 0], ["Li", "2i", 0.5127, 0.5057, 0.8019], ["Sb", "1g", 0, 0.5, 0.5], ["Cl", "2i", 0.2355, 0.7238, 0.4004], ["Cl", "2i", 0.2305, 0.3047, 0.817], ["Cl", "2i", 0.2377, 0.2777, 0.3749], ["Cl", "2i", 0.3022, 0.7551, 0.8929]], "relaxed_in": "r²SCAN+rVV10", "starting_structure": "a calculated one from the Alexandria database"}, "ground_state": {"method": "r²SCAN+rVV10", "program": "our DFT code", "energy_above_hull_meV_per_atom": 69, "magnetic_order": "none"}, "notes_on_the_results": {"notes": ["The basins leave out 2% of the cell, where the density is under 0.001 electrons per bohr³.", "The remaining notes are on the crystal's structure and ground state.", "The crystal's relaxation moved far from the starting structure."]}, "run_times": {"this_property": ["Our DFT code, r²SCAN+rVV10 single point with Bader charges (12 atoms, 150 k-points): 12 s on 16 vCPUs (Intel Xeon)."]}}